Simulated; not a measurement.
{"material": "amorphous Si₂₃As₁₁Se₅₈Te₈", "family": "selector and phase-change alloys", "design": {"base": "Se", "second": "Te", "second_percent": 8, "third": "As", "third_percent": 11, "fourth": "Si", "fourth_percent": 23}, "nominal_atomic_percent": {"As": 11.0, "Se": 58.0, "Si": 23.0, "Te": 8.0}, "method": "One cell of this glass, which learned potentials quenched from the melt and DFT then relaxed. One cell's values scatter about the glass's. The melts were cooled under a load, which was chosen to bring six trial glasses near their measured densities. So fast a quench leaves more disorder than a real glass has, and the composition may really crystallise or unmix. VASP then calculated the cells in r²SCAN+rVV10 at one k-point, without spin. A learned potential proposes how the ions follow a strain or a field, and directions in which it slides are pinned. That can leave one cell's modulus a fifth too high. The moduli are Voigt's averages, an upper bound. Neighbours are counted within 0.4 Å of the sum of their covalent radii but not across four-membered rings, and their means are over the atoms. The mean bond length averages each kind of bond's median. The formation energy is from the elements' crystals and molecules, with no correction. The electrons' responses are plain r²SCAN's. The spectrum is of independent electrons on a finer mesh, with the empty bands raised by HSE06's shift. Tauc's line is fitted where α is 100,000 to 400,000 per cm. The index is at 1550 nm, from that spectrum alone. The index leaves out the defects' absorption, below the Tauc gap or under 0.25 eV in r²SCAN. A nearly gapless cell's index can be a fifth from the others'.", "check_against_measurements": {"summary": "Against measurements on chalcogenide films and glasses, this method's mean error, and its root-mean-square error in a change, were: density 3% low and 4% (32 cases, and 1 with no value); Young's modulus 14% low and 20% (32 cases); index 7% high and 11% (18 cases); dielectric constant κ 4% high and 24% (8 cases, and 2 with no value); Tauc gap 22% low and 29% (27 cases). Over amorphous materials of all sorts, they were 1% high and 2% for 50 bond lengths, and 1% high and 13% for 53 coordination numbers. Between like materials the Tauc gap did no better than predicting no change. There were too few cases to judge dielectric constant κ. No formation energy or thermal conductivity was compared.", "properties": {"density": {"bar": "met", "least_change_taken_as_resolved": "10%"}, "Young's modulus": {"bar": "missed, with an error in a change of 20%, against a bar of 13% and 44% for predicting no change", "least_change_taken_as_resolved": "22%"}, "refractive index": {"bar": "missed, with an error in a change of 11%, against a bar of 3.5% and 22% for predicting no change", "least_change_taken_as_resolved": "13%"}, "mean bond length": {"bar": "missed, with an error in a change of 2.7% among films, against a bar of 2% and 22% for predicting no change", "least_change_taken_as_resolved": "4%"}, "mean coordination number": {"bar": "missed, with an error in a change of 13% (15% among films), against a bar of 10% and 69% for predicting no change", "least_change_taken_as_resolved": "17%"}}, "failed": {"Tauc gap, between like materials": "an error in a change of 29%, against a bar of 9% and 24% for predicting no change"}}, "atoms_in_the_cell": {"As": 12, "Se": 59, "Si": 23, "Te": 8}, "density_g_per_cm3": 3.694, "youngs_modulus_gpa": 11.305, "mean_coordination": 2.569, "mean_bond_length_angstrom": 2.353, "formation_energy_ev_per_atom": -0.279, "static_dielectric_constant": 6.859, "refractive_index": 2.313, "tauc_gap_ev": 2.04, "bulk_modulus_gpa": 9.051, "shear_modulus_gpa": 4.376, "electronic_dielectric_constant": 5.358, "hse06_gap_between_levels_at_gamma_ev": 2.085, "failures": [], "structure_from_the_learned_potential": {"cubic_cell_side_angstrom": 14.813, "positions_angstrom": {"As": [[1.663, 10.195, 12.811], [1.114, 12.448, 11.809], [9.542, 12.367, 9.673], [10.408, 8.589, 8.273], [7.555, 11.252, 2.735], [7.213, 10.672, 7.512], [12.478, 14.568, 7.644], [13.512, 1.898, 7.033], [2.269, 2.54, 6.842], [6.27, 1.691, 7.874], [6.163, 6.172, 11.724], [9.899, 1.803, 8.273]], "Se": [[5.718, 4.063, 7.782], [2.383, 7.451, 0.27], [6.481, 1.396, 2.281], [8.974, 0.391, 14.131], [10.51, 0.44, 6.422], [8.099, 3.772, 13.635], [3.814, 10.847, 13.665], [13.368, 12.842, 6.259], [8.86, 9.744, 12.908], [12.258, 8.7, 11.352], [14.478, 8.307, 2.96], [8.534, 6.596, 11.348], [13.495, 12.449, 11.929], [0.79, 10.338, 5.725], [12.7, 0.269, 0.185], [3.303, 7.929, 4.315], [10.988, 12.043, 14.204], [10.286, 9.046, 5.886], [6.02, 12.162, 9.018], [7.393, 6.635, 5.443], [1.901, 13.896, 4.727], [0.108, 9.951, 9.481], [9.428, 9.874, 2.081], [4.561, 11.417, 5.378], [10.401, 14.027, 2.62], [2.35, 12.904, 7.966], [7.322, 12.201, 0.508], [2.34, 7.877, 8.04], [4.114, 4.405, 0.602], [4.602, 4.12, 4.388], [13.672, 0.924, 3.763], [10.204, 6.151, 7.934], [11.664, 11.462, 8.819], [0.057, 10.3, 14.616], [6.234, 7.092, 13.971], [5.328, 0.697, 5.84], [1.381, 13.763, 13.813], [10.5, 5.568, 4.199], [4.487, 1.3, 9.493], [1.301, 4.694, 6.451], [1.314, 4.859, 2.739], [9.922, 6.895, 0.112], [0.795, 7.064, 11.9], [2.659, 1.507, 2.434], [7.28, 5.204, 2.08], [8.121, 2.905, 4.99], [2.483, 10.72, 2.383], [4.21, 13.399, 1.383], [10.678, 3.409, 1.166], [13.874, 12.391, 2.676], [0.821, 4.032, 13.805], [12.007, 2.987, 8.576], [8.2, 9.18, 9.138], [8.757, 12.547, 7.419], [2.614, 4.638, 10.036], [13.418, 6.817, 0.182], [5.018, 14.108, 12.662], [6.12, 9.301, 2.637], [14.029, 6.351, 8.689]], "Si": [[14.187, 7.94, 10.352], [1.457, 5.812, 8.433], [9.127, 10.904, 0.066], [2.387, 11.975, 5.884], [8.286, 5.024, 4.103], [12.661, 14.283, 2.328], [0.293, 8.239, 0.734], [13.024, 10.733, 10.507], [9.932, 2.467, 14.014], [3.252, 3.673, 2.605], [6.008, 2.274, 4.34], [3.541, 13.075, 14.033], [8.397, 7.577, 13.397], [4.213, 9.927, 3.66], [4.497, 0.838, 1.268], [9.629, 6.875, 5.881], [8.994, 4.856, 0.607], [10.652, 14.078, 0.352], [14.466, 13.702, 4.456], [3.743, 3.257, 8.578], [14.222, 5.72, 13.166], [1.514, 9.271, 3.828], [1.97, 5.23, 0.579]], "Te": [[12.036, 5.134, 12.039], [4.987, 8.345, 10.916], [11.624, 2.416, 12.092], [3.679, 11.286, 9.425], [4.857, 7.609, 8.277], [4.511, 1.626, 13.661], [0.687, 1.468, 8.645], [9.79, 0.089, 10.35]]}}, "structure_relaxed_by_dft": {"cubic_cell_side_angstrom": 14.809, "positions_angstrom": {"As": [[1.722, 10.135, 12.795], [1.186, 12.402, 11.826], [9.568, 12.344, 9.703], [10.406, 8.605, 8.317], [7.506, 11.354, 2.703], [7.248, 10.7, 7.51], [12.502, 14.547, 7.636], [13.584, 1.855, 7.026], [2.322, 2.497, 6.745], [6.281, 1.671, 7.973], [6.232, 6.096, 11.651], [10.001, 1.837, 8.375]], "Se": [[5.725, 4.043, 7.853], [2.37, 7.409, 0.254], [6.486, 1.427, 2.33], [8.938, 0.501, 14.222], [10.504, 0.506, 6.481], [8.073, 3.845, 13.669], [3.867, 10.786, 13.685], [13.341, 12.811, 6.221], [8.89, 9.809, 12.891], [12.267, 8.707, 11.356], [14.457, 8.295, 2.926], [8.608, 6.643, 11.335], [13.558, 12.456, 11.918], [0.763, 10.302, 5.682], [12.718, 0.371, 0.177], [3.306, 7.896, 4.252], [10.971, 12.163, 14.102], [10.212, 9.089, 5.932], [5.975, 12.089, 9.057], [7.308, 6.695, 5.444], [1.926, 13.835, 4.724], [0.148, 9.938, 9.491], [9.448, 10.058, 2.065], [4.557, 11.349, 5.394], [10.453, 14.045, 2.608], [2.355, 12.767, 8.007], [7.316, 12.293, 0.466], [2.285, 7.791, 7.945], [4.103, 4.358, 0.589], [4.574, 4.116, 4.414], [13.707, 0.924, 3.787], [10.111, 6.175, 7.949], [11.698, 11.458, 8.817], [0.095, 10.272, 14.584], [6.224, 7.102, 13.868], [5.374, 0.68, 5.888], [1.422, 13.682, 13.871], [10.43, 5.631, 4.22], [4.435, 1.291, 9.515], [1.121, 4.555, 6.432], [1.302, 4.831, 2.729], [9.856, 7.004, 0.154], [0.81, 7.054, 11.871], [2.664, 1.481, 2.447], [7.196, 5.278, 2.097], [8.102, 2.969, 5.017], [2.482, 10.695, 2.345], [4.226, 13.363, 1.442], [10.634, 3.543, 1.239], [13.916, 12.42, 2.609], [0.775, 4.011, 13.779], [12.133, 2.969, 8.641], [8.204, 9.257, 9.189], [8.756, 12.608, 7.476], [2.517, 4.595, 9.984], [13.388, 6.804, 0.143], [5.046, 14.072, 12.691], [6.134, 9.362, 2.592], [13.947, 6.355, 8.677]], "Si": [[14.181, 7.93, 10.337], [1.358, 5.75, 8.367], [9.14, 11.017, 0.023], [2.381, 11.916, 5.895], [8.217, 5.086, 4.111], [12.708, 14.324, 2.304], [0.278, 8.208, 0.706], [13.064, 10.738, 10.503], [9.913, 2.564, 14.094], [3.248, 3.655, 2.616], [6.003, 2.283, 4.397], [3.592, 13.019, 14.064], [8.392, 7.644, 13.365], [4.209, 9.909, 3.635], [4.522, 0.801, 1.321], [9.545, 6.919, 5.906], [8.935, 4.961, 0.646], [10.666, 14.168, 0.342], [14.484, 13.673, 4.443], [3.695, 3.24, 8.557], [14.212, 5.726, 13.125], [1.509, 9.251, 3.783], [1.956, 5.186, 0.557]], "Te": [[12.026, 5.169, 11.993], [4.946, 8.173, 10.774], [11.578, 2.465, 12.166], [3.678, 11.088, 9.406], [4.794, 7.451, 8.118], [4.524, 1.584, 13.706], [0.808, 1.226, 8.51], [9.895, 0.036, 10.407]]}}, "run_times": ["melt and quench on a learned NEP in LAMMPS, and an anneal on PET-MAD-S 1.6, 6 runs (98 to 102 atoms): 612 to 1,436 s each on 4 vCPUs (AMD EPYC, Intel Xeon).", "r²SCAN+rVV10 relaxation in VASP, 6 runs (98 to 102 atoms): 363 to 2,121 s each on 16 vCPUs (AMD EPYC, Intel Xeon).", "r²SCAN response to a field in VASP, 4 runs (98 to 102 atoms): 873 to 1,876 s each on 16 vCPUs (AMD EPYC, Intel Xeon).", "r²SCAN+rVV10 force constants in VASP, 3 runs (98 to 102 atoms): 683 to 791 s each on 16 vCPUs (AMD EPYC).", "r²SCAN+rVV10 elastic constants in VASP, 5 runs (98 to 102 atoms): 705 to 1,114 s each on 16 vCPUs (AMD EPYC, Intel Xeon).", "HSE06 levels in VASP, 4 runs (98 to 102 atoms): 142 to 298 s each on 16 vCPUs (AMD EPYC, Intel Xeon).", "r²SCAN optical spectrum in VASP, 4 runs (98 to 102 atoms): 420 to 850 s each on 16 vCPUs (AMD EPYC, Intel Xeon).", "r²SCAN+rVV10 elastic constants in VASP, with no result: 761 s on 16 vCPUs (Intel Xeon)."]}